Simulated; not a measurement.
{"formula": "Ba3CaRuO6", "space_group": "R-3c", "property": "relaxed structure and formation energy", "method": {"name": "r²SCAN", "program": "dft", "known_error": "On oxides and halides in our tests, it missed measured formation enthalpies by 0.07 eV per atom and volumes by 1% on average. Its competing phases and elements may have used any of our builds. Put on one zero, their energies agreed within 0.13 meV per atom in nine of ten, but about one magnetic run in fifty ended in another state."}, "notes": ["The hull is built from a list of measured and predicted phases of these elements, in the same method. Most of those were relaxed by a learned potential and then loosely by DFT, which in a few left the potential's cell as it was.", "In our tests the cohesive energies of 22 transition metals missed by 0.4 eV per atom on average, and a compound carries its elements' errors in proportion.", "The formation energy is relative to bcc Ba, fcc Ca, hcp Ru and O₂ molecules.", "Our list of phases has no other structure of this formula, so none was compared.", "The calculation leaves out spin–orbit coupling, which is strong on Ru, and can change or remove the moments, and with them the order and any gap.", "r²SCAN can choose the wrong magnetic order, or give one to a crystal that really has none."], "caution": "Some of these results are doubtful; see the notes after them.", "structure": {"cell": {"a": 10.308, "c": 11.613}, "sites": [["Ba", "18e", 0.361, 0, 0.25], ["Ca", "6a", 0, 0, 0.25], ["Ru", "6b", 0, 0, 0], ["O", "36f", 0.0198, 0.1686, 0.3956]], "relaxed_in": "r²SCAN", "before_relaxation": {"source": "a guess, made by putting other elements into another crystal's structure, and relaxing or resizing it with learned potentials", "space_group": "R-3c", "cell": {"a": 10.225, "c": 11.676}, "sites": [["Ba", "18e", 0.363, 0, 0.25], ["Ca", "6a", 0, 0, 0.25], ["Ru", "6b", 0, 0, 0], ["O", "36f", 0.0195, 0.1681, 0.3948]]}}, "values": {"formation_energy_eV_per_atom": -2.588, "energy_above_hull_meV_per_atom": 0, "cohesive_energy_eV_per_atom": 5.45, "band_gap_eV": 0.42, "gap_is_direct": true, "least_direct_gap_eV": 0.42, "density_g_per_cm3": 6.05, "volume_Å3_per_atom": 16.19, "magnetic_order": "antiferromagnetic", "kind_of_order_is_decided_in_this_method": true, "net_moment_μB_per_formula_unit": 0.0, "dimensions_of_bonding": 3, "is_polar": false, "nearest_neighbours_Å": {"Ru–O": 2.04, "Ca–O": 2.36, "Ba–O": 2.69}, "neighbours": {"Ba": "8 O at 2.69 to 2.92 Å", "Ca": "6 O at 2.36 Å [distorted CaO₆ trigonal prism]", "Ru": "6 O at 2.04 Å [RuO₆ octahedron]", "O": "1 Ru at 2.04 Å, 1 Ca at 2.36 Å and 4 Ba at 2.69 to 2.92 Å"}, "shortest_distances_of_other_pairs_Å": {"Ca–Ru": 2.9, "Ba–Ru": 3.44, "Ba–Ca": 3.72, "Ba–Ba": 3.83}, "lowest_mixture_of_other_formulas": [{"formula": "Ba3CaRu2O9", "space_group": "P6_3/mmc", "share_of_atoms": 0.545, "formation_energy_eV_per_atom": -2.377, "structure_is_from": "the Materials Project"}, {"formula": "BaO", "space_group": "Fm-3m", "share_of_atoms": 0.327, "formation_energy_eV_per_atom": -2.759, "structure_is_from": "the Materials Project"}, {"formula": "CaO", "space_group": "Fm-3m", "share_of_atoms": 0.109, "formation_energy_eV_per_atom": -3.219, "structure_is_from": "the Materials Project"}, {"formula": "Ru", "share_of_atoms": 0.018}], "energy_above_that_mixture_meV_per_atom": -37}, "notes_on_the_results": {"notes": ["A learned potential took the relaxation's first steps, and DFT finished it. Its relaxation looked for no distortion of lower symmetry, except any that an order of spins or orbitals brings. A separate calculation of its harmonic phonons, in the same method, gave an imaginary mode. That may mean that the crystal would distort at 0 K, but in a metal or a magnet it can also be only an error of that calculation. These values are for the structure as given.", "Through its 8 O, Ba shares faces with 4 Ba and 2 Ru, edges with 4 Ba and 3 Ca, and corners with 4 Ba, 2 Ca and 2 Ru. Through its 6 O, Ca shares faces with 2 Ru, edges with 9 Ba, and corners with 6 Ba. Through its 6 O, Ru shares faces with 6 Ba and 2 Ca, and corners with 6 Ba.", "The relaxed crystal is itself among the listed phases, one built by analogy with a form of NaBa₃RuO₆.", "The band gap is direct, at Γ. The conduction bands are as low at the zone-boundary point k = (0.5, 0, 0.5), to within 0.01 eV. Here k is in the reciprocal axes of the conventional cell.", "Without a U, the gap in r²SCAN of a compound with moments on an open d shell can be several times too narrow."]}, "run_times": {"relaxation_and_ground_state": ["The learned potential PET-MAD, first guess at the structure, which DFT may not use (22 atoms): 15 s on 4 vCPUs (AMD EPYC).", "r²SCAN single point, 4 runs (22 atoms): from 12 s (54 k-points, light settings) to 20 s (4×4×4 k-mesh, spin-polarised, light settings) on 4 vCPUs (AMD EPYC), summing to 70 s.", "r²SCAN single point, 7 runs (spin-polarised): from 8 s (22 atoms, 54 k-points, light settings) to 28 s (44 atoms, 32 k-points, light settings) on 16 vCPUs (AMD EPYC), summing to 2.2 min.", "r²SCAN relaxation (22 atoms, 112 k-points, spin-polarised, 6 steps): 17 s on 16 vCPUs (AMD EPYC).", "r²SCAN single point with band energies, 2 runs (22 atoms, 112 k-points, spin-polarised): 18 s (bands at 31 k-points) and 32 s (bands at 100 k-points) on 16 vCPUs (AMD EPYC).", "Together these used 58 vCPU-minutes."]}}